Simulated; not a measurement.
{"formula": "Ta5Pt3", "space_group": "Cmmm", "property": "Bader charges", "method": {"name": "r²SCAN, with Bader's analysis of the density", "program": "our DFT code", "known_error": "In our tests on over 100 crystals, our DFT code's and VASP's mean charges of an element differed by 0.01 e in the median, and by about 0.3 e at most, in perchlorates, where our DFT code's match a calculation with all the electrons."}, "notes": ["Sites are numbered by element in the order of the structure's list, and are given only where an element's atoms differ by 0.05 e or more.", "A Bader charge is not an oxidation state: in a salt it's usually smaller, and in an alloy it also counts how the atoms share the space.", "Our own script averages the atoms' charges, and gives any maximum of the density on a bond between two like atoms of a non-metal or metalloid to those atoms.", "Electrons between the atoms, as in an electride, count as an atom's unless the density has a maximum there.", "The values leave out spin–orbit coupling."], "values": {"mean_charges_e": {"Ta": 0.88, "Pt": -1.47}, "charges_of_unlike_sites_e": {"Ta1": 0.86, "Ta2": 0.78, "Ta3": 0.99, "Pt1": -1.21, "Pt2": -1.6}, "mean_basin_volumes_Å3": {"Ta": 14.7, "Pt": 20.1}}, "structure": {"cell": {"a": 7.716, "b": 8.424, "c": 4.121}, "sites": [["Ta", "2a", 0, 0, 0], ["Ta", "4e", 0.25, 0.25, 0], ["Ta", "4j", 0, 0.2706, 0.5], ["Pt", "2b", 0.5, 0, 0], ["Pt", "4h", 0.2429, 0, 0.5]], "relaxed_in": "r²SCAN", "starting_structure": "a calculated one from the Alexandria database"}, "ground_state": {"method": "r²SCAN", "program": "our DFT code", "energy_above_hull_meV_per_atom": 80, "magnetic_order": "none"}, "run_times": {"this_property": ["Our DFT code, r²SCAN single point with Bader charges (8 atoms, 700 k-points): 46 s on 4 vCPUs (AMD EPYC)."]}}